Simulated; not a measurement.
{"material": "amorphous SiO₂/largely crystalline HfO₂ with an oxide layer of 50% Hg and 50% Sc", "family": "dipole layers between amorphous silica and largely crystalline hafnia", "design": {"dopant": "Sc", "codopant": "Hg", "share": 50}, "added_cations_1e14_per_cm2": {"Hg": 3.63, "Sc": 3.63}, "method": "Learned potentials made this structure. NEP89 quenched the two films, and PET-MAD relaxed them, and then, with every mass set to 25 u, melted the middle of the stack at 5000 K, held it at 3200 K for 4.5 ps, cooled it to 1400 K in 9 ps and then to 100 K, and relaxed it. r²SCAN at 500 eV (PAW, Γ point, dipole correction) then relaxed it for up to 12 steps, towards 0.12 eV/Å. Atoms tagged 0 stayed where the potentials put them, and those tagged 2 moved as one body. The undoped stacks' and crystalline oxides' values were calculated beforehand in the DFT code, with the same PAW files. A threshold shift is the vacuum step of a blank, which is the same stack with a layer of HfO₂, less this stack's.", "check_against_measurements": "This method missed its check: for six elements, differences between mean shifts were 0.32 V off, where 0.25 was allowed and predicting no change gives 0.44. That supports a large change's direction, and not its size. The other quantities are unchecked. No measured shift was compared for Hg. Measured with Sc alone, in other stacks: −0.05 V for a whole film of its oxide, with fixed charge taken out (Adachi et al., ECS Transactions 11(4), 157, 2007).", "limits": "There is no silicon channel, gate metal or fixed charge, and the layer was put at the interface by hand. The potentials have no explicit long-range electrostatics. PET-MAD's energies favour large dipoles more than r²SCAN's do, so it probably exaggerates differences between layers. The slab's free faces can set its gap. The melt's height is fixed by an assumed volume for each oxide, which the added thickness mostly repeats.", "note": "This is one small glass. Its step scatters from glass to glass by 0.6 to 1.2 V, depending on the layer, so only the mean of many is a prediction. A state's shares are as the DFT code divides it among the atoms, and another division would give other shares.", "zero_of_the_shifts": "The blank only adds HfO₂ to HfO₂, which should shift nothing, yet its vacuum step lies 0.26 ± 0.05 V from that of the stack with no layer, for an unknown cause. So the zero of these shifts is unsure by about that much, and those from the blank were mostly more negative than the measured ones.", "r2SCAN": {"vacuum_step_hafnia_less_silica_eV": -0.686, "slab_gap_eV": 2.112, "highest_filled_state_shares": {"O": 0.95, "Si": 0.0, "Hf": 0.05, "Hg": 0.0, "Sc": 0.0}, "lowest_empty_state_shares": {"O": 0.46, "Si": 0.01, "Hf": 0.04, "Hg": 0.47, "Sc": 0.01}, "threshold_shift_V": -0.907, "largest_force_left_eV_per_angstrom": 1.815, "dopants": {"Hg": {"effective_coordination_number": 2.55, "oxygen_bond_angstrom": 2.085, "share_of_its_oxygens_on_Si": 0.22, "share_of_its_oxygens_on_Hf": 0.67}, "Sc": {"effective_coordination_number": 4.89, "oxygen_bond_angstrom": 2.084, "share_of_its_oxygens_on_Si": 0.29, "share_of_its_oxygens_on_Hf": 0.65}}, "Si_O_Si_bridges": 45, "oxygens_on_one_Si": 6, "O_O_bonds": 0}, "structure_from_the_learned_potentials": {"cell_angstrom": [10.5, 10.5, 29.0], "elements": "O O O Si O Si O Si O O O Si Si O Si O Si O O Si O O O Si Si O O O Si Si O Si O Si O Si O Si O Si O O Si O Si O O O O Si O O O O O O O O O O Si O Si O Si O O O O O Si O O O O O Hf O Hf Hf Hf Hf O O O O Hf O O Hf O O Hf O O Hf O O Hf O O O Hf O O O O Hf O Hf Hf O O O Hf O Hf O Hf O Hf O O Hf O O O O O O O O O O Hf Hf O Hf O Hf O O Hf O Hg O O Hg Sc Hg O Sc O O O Sc O O Sc O Hg O", "tags": "000101100101110000010110110111000110101010011011010010101100001101010001111121112211212122222212221121112121221222111212111222212112112122122112111111111111111111", "positions_angstrom": [[5.747, 2.725, 7.74], [1.735, 3.892, 5.772], [0.318, 4.396, 7.918], [6.223, 3.133, 9.224], [6.294, 5.914, 7.6], [4.896, 4.066, 11.71], [1.994, 3.9, 9.836], [0.259, 4.372, 6.291], [9.318, 0.576, 5.51], [10.178, 4.654, 13.31], [5.131, 6.697, 5.505], [9.576, 9.646, 10.803], [0.781, 4.886, 9.403], [9.13, 1.193, 14.325], [8.843, 1.992, 6.17], [10.344, 5.91, 5.888], [7.461, 5.685, 8.702], [9.013, 8.357, 6.15], [1.593, 8.544, 7.874], [6.815, 8.036, 10.655], [6.5, 4.325, 5.549], [5.601, 8.834, 9.92], [9.598, 9.878, 12.415], [5.953, 2.95, 6.151], [1.491, 8.028, 9.414], [6.377, 7.837, 12.219], [3.918, 0.04, 8.737], [10.121, 4.768, 10.542], [10.008, 3.874, 11.935], [4.21, 8.949, 9.107], [9.634, 3.344, 5.68], [9.035, 6.769, 6.352], [1.346, 0.962, 8.542], [2.249, 2.953, 11.145], [3.896, 5.158, 17.929], [6.416, 5.857, 5.971], [0.333, 8.728, 10.31], [2.049, 9.017, 6.391], [6.786, 1.927, 10.13], [10.226, 0.905, 8.573], [7.101, 6.565, 10.009], [4.352, 7.884, 7.843], [3.193, 3.701, 6.5], [1.275, 6.432, 9.362], [5.946, 6.571, 13.253], [0.735, 9.336, 5.534], [2.957, 8.417, 10.025], [5.178, 5.542, 12.261], [9.304, 1.963, 7.739], [7.232, 2.228, 11.679], [8.743, 6.346, 7.925], [9.842, 10.011, 7.846], [8.592, 3.082, 11.812], [4.4, 3.028, 5.587], [8.166, 8.912, 10.472], [3.531, 5.275, 6.981], [5.095, 3.945, 10.073], [2.802, 1.458, 10.977], [7.236, 1.981, 5.835], [2.794, 10.474, 6.499], [9.833, 9.723, 6.246], [7.792, 6.409, 5.397], [8.435, 0.052, 13.379], [7.531, 9.531, 14.207], [3.943, 6.858, 6.607], [9.72, 0.626, 10.095], [7.516, 4.09, 9.019], [0.79, 2.851, 11.881], [2.828, 7.73, 5.794], [3.059, 2.506, 7.622], [2.815, 0.906, 7.852], [7.374, 0.789, 12.363], [2.205, 0.24, 19.342], [5.682, 5.278, 16.293], [2.64, 0.127, 16.664], [9.991, 9.696, 16.313], [0.529, 5.593, 23.173], [2.166, 4.88, 15.982], [9.407, 3.979, 18.301], [0.568, 1.5, 19.499], [2.28, 8.257, 22.068], [7.528, 5.594, 23.173], [9.305, 5.463, 19.749], [7.513, 10.179, 18.051], [7.53, 6.846, 21.589], [4.621, 10.46, 18.458], [9.278, 8.257, 22.071], [5.482, 2.792, 19.767], [7.527, 4.122, 21.785], [5.776, 3.006, 22.075], [0.528, 9.372, 21.785], [9.277, 4.446, 23.6], [7.53, 0.341, 23.179], [7.526, 1.595, 21.597], [5.456, 9.521, 16.216], [0.529, 0.34, 23.179], [5.783, 9.694, 23.6], [2.278, 4.443, 23.603], [2.121, 4.126, 17.931], [2.292, 2.824, 19.927], [7.531, 9.374, 21.782], [5.869, 8.018, 19.932], [7.515, 6.418, 19.51], [0.574, 2.703, 17.819], [5.773, 1.638, 23.552], [7.528, 7.458, 17.72], [2.277, 6.886, 23.541], [0.503, 6.689, 19.483], [5.778, 6.888, 23.543], [4.027, 5.593, 23.171], [4.463, 0.832, 16.345], [4.025, 4.12, 21.783], [9.276, 9.692, 23.603], [9.28, 1.636, 23.552], [2.537, 9.121, 18.014], [9.93, 0.025, 19.189], [6.024, 8.982, 18.099], [2.276, 1.633, 23.554], [9.227, 9.176, 18.039], [5.776, 4.448, 23.597], [3.886, 1.553, 19.487], [5.71, 5.459, 19.629], [4.164, 7.743, 17.912], [2.276, 3.003, 22.078], [0.528, 6.845, 21.588], [4.029, 6.846, 21.588], [2.281, 9.691, 23.598], [7.514, 4.7, 18.106], [9.281, 6.886, 23.545], [3.724, 2.573, 17.667], [2.418, 8.006, 19.946], [0.528, 1.593, 21.596], [2.167, 5.474, 19.587], [0.7, 8.153, 18.106], [9.276, 3.005, 22.077], [3.973, 6.524, 19.538], [4.025, 1.594, 21.596], [5.781, 8.257, 22.069], [9.196, 7.95, 19.872], [4.031, 0.34, 23.178], [4.033, 9.373, 21.785], [9.457, 2.79, 19.916], [5.577, 3.962, 17.993], [0.528, 4.12, 21.786], [2.236, 0.604, 12.852], [9.524, 6.445, 15.472], [2.587, 7.959, 16.1], [0.866, 0.023, 14.937], [7.644, 5.706, 15.959], [7.726, 1.786, 15.694], [8.996, 3.976, 16.178], [0.068, 4.777, 15.218], [3.351, 3.758, 12.065], [0.372, 5.306, 17.848], [4.589, 0.566, 14.395], [3.862, 6.31, 16.083], [5.991, 3.045, 12.35], [6.062, 2.256, 16.771], [5.587, 9.345, 14.258], [4.902, 7.313, 14.292], [0.677, 7.572, 15.623], [7.168, 5.952, 14.048]]}, "structure_after_r2SCAN": {"cell_angstrom": [10.5, 10.5, 29.0], "elements": "O O O Si O Si O Si O O O Si Si O Si O Si O O Si O O O Si Si O O O Si Si O Si O Si O Si O Si O Si O O Si O Si O O O O Si O O O O O O O O O O Si O Si O Si O O O O O Si O O O O O Hf O Hf Hf Hf Hf O O O O Hf O O Hf O O Hf O O Hf O O Hf O O O Hf O O O O Hf O Hf Hf O O O Hf O Hf O Hf O Hf O O Hf O O O O O O O O O O Hf Hf O Hf O Hf O O Hf O Hg O O Hg Sc Hg O Sc O O O Sc O O Sc O Hg O", "tags": "000101100101110000010110110111000110101010011011010010101100001101010001111121112211212122222212221121112121221222111212111222212112112122122112111111111111111111", "positions_angstrom": [[5.747, 2.725, 7.74], [1.735, 3.892, 5.772], [0.318, 4.396, 7.918], [6.258, 3.092, 9.218], [6.294, 5.914, 7.6], [4.85, 3.977, 11.651], [1.919, 3.85, 9.869], [0.259, 4.372, 6.291], [9.318, 0.576, 5.51], [10.235, 4.907, 13.237], [5.131, 6.697, 5.505], [9.64, 9.634, 10.791], [0.772, 4.9, 9.389], [9.45, 1.193, 14.29], [8.843, 1.992, 6.17], [10.344, 5.91, 5.888], [7.461, 5.685, 8.702], [9.013, 8.357, 6.15], [1.593, 8.544, 7.874], [6.833, 8.053, 10.624], [6.5, 4.325, 5.549], [5.65, 8.877, 9.862], [9.792, 9.875, 12.394], [5.953, 2.95, 6.151], [1.533, 8.008, 9.403], [6.278, 7.858, 12.16], [3.918, 0.04, 8.737], [10.097, 4.834, 10.501], [9.973, 4.043, 11.948], [4.23, 8.95, 9.088], [9.634, 3.344, 5.68], [9.035, 6.769, 6.352], [1.346, 0.962, 8.542], [2.08, 2.908, 11.175], [3.848, 5.089, 17.674], [6.416, 5.857, 5.971], [0.346, 8.688, 10.262], [2.049, 9.017, 6.391], [6.863, 1.928, 10.166], [10.226, 0.905, 8.573], [7.107, 6.577, 10.003], [4.352, 7.884, 7.843], [3.193, 3.701, 6.5], [1.359, 6.408, 9.346], [5.924, 6.461, 13.101], [0.735, 9.336, 5.534], [2.992, 8.421, 10.026], [5.068, 5.49, 12.128], [9.304, 1.963, 7.739], [7.295, 2.294, 11.71], [8.743, 6.346, 7.925], [9.842, 10.011, 7.846], [8.524, 3.301, 11.863], [4.4, 3.028, 5.587], [8.192, 8.925, 10.552], [3.531, 5.275, 6.981], [5.064, 3.838, 10.034], [2.454, 1.355, 10.933], [7.236, 1.981, 5.835], [2.794, 10.474, 6.499], [9.833, 9.723, 6.246], [7.792, 6.409, 5.397], [8.668, 0.044, 13.379], [7.712, 9.497, 14.103], [3.943, 6.858, 6.607], [9.727, 0.618, 10.092], [7.516, 4.09, 9.019], [0.675, 2.914, 11.961], [2.828, 7.73, 5.794], [3.059, 2.506, 7.622], [2.815, 0.906, 7.852], [7.61, 0.913, 12.452], [2.157, 0.214, 18.842], [5.618, 5.176, 15.981], [2.557, 0.199, 16.072], [9.955, 9.705, 15.971], [0.474, 5.551, 22.846], [2.185, 4.814, 15.735], [9.352, 3.907, 18.014], [0.5, 1.422, 19.194], [2.225, 8.216, 21.741], [7.473, 5.552, 22.846], [9.268, 5.396, 19.426], [7.448, 10.103, 17.755], [7.475, 6.804, 21.262], [4.531, 10.436, 18.026], [9.223, 8.215, 21.744], [5.419, 2.723, 19.414], [7.472, 4.08, 21.458], [5.721, 2.964, 21.748], [0.473, 9.33, 21.458], [9.222, 4.404, 23.273], [7.475, 0.3, 22.852], [7.471, 1.554, 21.27], [5.444, 9.502, 15.893], [0.474, 0.299, 22.852], [5.728, 9.652, 23.273], [2.224, 4.402, 23.276], [2.099, 4.051, 17.703], [2.251, 2.774, 19.566], [7.476, 9.333, 21.455], [5.782, 7.98, 19.607], [7.48, 6.366, 19.216], [0.536, 2.6, 17.467], [5.718, 1.596, 23.224], [7.403, 7.387, 17.395], [2.222, 6.844, 23.214], [0.438, 6.628, 19.161], [5.723, 6.847, 23.216], [3.972, 5.552, 22.844], [4.494, 0.826, 16.108], [3.97, 4.079, 21.456], [9.221, 9.651, 23.276], [9.225, 1.594, 23.224], [2.424, 9.018, 17.638], [9.949, -0.052, 18.688], [5.97, 8.901, 17.786], [2.221, 1.592, 23.227], [9.148, 9.068, 17.636], [5.721, 4.406, 23.27], [3.828, 1.495, 19.194], [5.676, 5.417, 19.304], [4.092, 7.686, 17.566], [2.221, 2.962, 21.751], [0.473, 6.803, 21.261], [3.974, 6.804, 21.26], [2.226, 9.65, 23.271], [7.478, 4.642, 17.779], [9.226, 6.845, 23.218], [3.7, 2.493, 17.321], [2.37, 8.001, 19.55], [0.473, 1.552, 21.269], [2.109, 5.444, 19.302], [0.632, 8.026, 17.725], [9.221, 2.964, 21.75], [3.928, 6.491, 19.231], [3.97, 1.553, 21.269], [5.726, 8.216, 21.742], [9.138, 7.884, 19.507], [3.976, 0.299, 22.851], [3.978, 9.332, 21.457], [9.397, 2.699, 19.573], [5.539, 3.934, 17.703], [0.473, 4.079, 21.459], [3.429, 0.7, 12.598], [9.431, 6.518, 15.451], [2.55, 7.953, 15.726], [0.863, 0.629, 15.089], [7.596, 5.66, 15.71], [7.884, 1.833, 15.602], [8.99, 3.93, 15.878], [0.094, 4.939, 15.19], [3.332, 3.545, 12.036], [0.352, 5.199, 17.525], [4.717, 0.417, 14.034], [3.798, 6.237, 15.843], [5.944, 2.979, 12.341], [6.031, 2.203, 16.382], [5.794, 9.142, 14.025], [4.952, 7.22, 14.178], [0.592, 7.74, 15.156], [7.219, 5.84, 13.741]]}, "run_times": ["melt and quench of 2 cells with the learned potential PET-MAD, 64 runs (162 atoms): 2,800 to 8,957 s each on 4 vCPUs (AMD EPYC, Intel Xeon).", "r²SCAN relaxation, 122 runs (162 atoms): 133 to 1,452 s each on 16 vCPUs (AMD EPYC, Intel Xeon).", "HSE06 single point, 2 runs (162 atoms): 422 to 810 s each on 16 vCPUs (AMD EPYC, Intel Xeon)."]}